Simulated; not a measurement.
{"formula": "RbMnCr2O8", "space_group": "P-1", "property": "relaxed structure and formation energy", "method": {"name": "r²SCAN+U (U = 1.7 eV on Mn and 1 eV on Cr)", "program": "dft", "known_error": "On oxides and halides with a U in our tests, it missed measured formation enthalpies by 0.03 eV per atom and volumes by 1% on average. Its competing phases and elements may have used any of our builds. Put on one zero, their energies agreed within 0.13 meV per atom in nine of ten, but about one magnetic run in fifty ended in another state."}, "notes": ["The hull is built from a list of measured and predicted phases of these elements, in the same method. Most of those were relaxed by a learned potential and then loosely by DFT, which in a few left the potential's cell as it was.", "The energies of the metals with a U, and of O₂, F₂ and Cl₂, each have a shift that is fitted to measured formation enthalpies.", "A label such as O1 counts that element's sites, in the structure's order.", "The formation energy is relative to bcc Rb, Mn's fitted energy, Cr's fitted energy and O₂'s fitted energy.", "Our list of phases has no other structure of this formula, so none was compared.", "Its gap is called direct or indirect in the zone of the magnetic cell, which is twice as large as the crystal's primitive cell and folds its bands.", "In our tests on oxides, the gap in r²SCAN with a U missed measured ones by 0.5 eV on average, and was about as often too wide as too narrow.", "r²SCAN+U can choose the wrong magnetic order, or give one to a crystal that really has none."], "caution": "Some of these results are doubtful; see the notes after them.", "structure": {"cell": {"a": 4.994, "b": 5.133, "c": 8.074, "alpha": 82.73, "beta": 85.32, "gamma": 66.44}, "sites": [["Rb", "1a", 0, 0, 0], ["Mn", "1b", 0, 0, 0.5], ["Cr", "2i", 0.3865, 0.3718, 0.3025], ["O", "2i", 0.2476, 0.7929, 0.6801], ["O", "2i", 0.2215, 0.2304, 0.4507], ["O", "2i", 0.2781, 0.7114, 0.3238], ["O", "2i", 0.3095, 0.3375, 0.1205]], "relaxed_in": "r²SCAN+U (U = 1.7 eV on Mn and 1 eV on Cr)", "before_relaxation": {"source": "a calculated one from the Open Quantum Materials Database", "space_group": "P-1", "cell": {"a": 4.854, "b": 4.957, "c": 7.834, "alpha": 81.5, "beta": 83.59, "gamma": 68.94}, "sites": [["Rb", "1a", 0, 0, 0], ["Mn", "1b", 0, 0, 0.5], ["Cr", "2i", 0.3997, 0.3856, 0.298], ["O", "2i", 0.228, 0.7639, 0.689], ["O", "2i", 0.2348, 0.2418, 0.4679], ["O", "2i", 0.2892, 0.7391, 0.3088], ["O", "2i", 0.3186, 0.3302, 0.1143]]}}, "values": {"formation_energy_eV_per_atom": -1.871, "energy_above_hull_meV_per_atom": 11, "band_gap_eV": 1.37, "gap_is_direct": false, "least_direct_gap_eV": 1.46, "density_g_per_cm3": 3.29, "volume_Å3_per_atom": 15.67, "magnetic_order": "antiferromagnetic", "kind_of_order_is_decided_in_this_method": true, "net_moment_μB_per_formula_unit": 0.0, "dimensions_of_bonding": 3, "is_polar": false, "nearest_neighbours_Å": {"Cr–O": 1.6, "Mn–O": 1.9, "Rb–O": 2.91}, "neighbours": {"Rb": "10 O at 2.91 to 3.31 Å", "Mn": "6 O (2 at 1.90, 2 at 1.91 and 2 at 2.17 Å) [MnO₆ octahedron, uneven bonds]", "Cr": "4 O at 1.60 to 1.69 Å [CrO₄ tetrahedron]", "O1": "1 Cr at 1.69 Å, 1 Mn at 1.90 Å (Cr–O–Mn 134°) and 1 Rb at 2.91 Å", "O2": "1 Cr at 1.65 Å and 1 Mn at 1.91 Å (Cr–O–Mn 146°)", "O3": "1 Cr at 1.63 Å, 1 Mn at 2.17 Å (Cr–O–Mn 136°) and 1 Rb at 2.99 Å", "O4": "1 Cr at 1.60 Å and 3 Rb (1 at 3.02, 1 at 3.18 and 1 at 3.31 Å)"}, "shortest_distances_of_other_pairs_Å": {"Mn–Cr": 3.3, "Rb–Cr": 3.73}, "lowest_mixture_of_other_formulas": [{"formula": "RbCr3O8", "space_group": "C2/m", "share_of_atoms": 0.5, "formation_energy_eV_per_atom": -1.958, "structure_is_from": "the Materials Project"}, {"formula": "MnO2", "space_group": "P4_2/mnm", "share_of_atoms": 0.25, "formation_energy_eV_per_atom": -1.836, "structure_is_from": "the Materials Project"}, {"formula": "Rb2Cr2O7", "space_group": "C2/c", "share_of_atoms": 0.229, "formation_energy_eV_per_atom": -1.94, "structure_is_from": "the Materials Project"}, {"formula": "O2", "share_of_atoms": 0.021}], "energy_above_that_mixture_meV_per_atom": 11}, "notes_on_the_results": {"notes": ["DFT reaches this structure both by itself and after a learned potential has taken the relaxation's first steps. No distortion of lower symmetry was looked for, except any that an order of spins or orbitals brings, so the crystal may be unstable against one.", "Through its 6 O, Mn shares corners with 6 Cr. Through its 4 O, Cr shares corners with 3 Mn. That count leaves out Rb.", "Occupations of the d shells' natural orbitals, out of 1 for each spin, with U = 1 eV on Cr and 1.7 eV on Mn: Mn, majority 0.99 × 2, 0.98, 0.94, 0.43 and minority 0.25, 0.15, 0.09, 0.07 × 2; Cr, majority 0.46, 0.45, 0.44, 0.43, 0.42 and minority 0.44 × 2, 0.43, 0.42, 0.40.", "The electrons with a U may settle in several states, and this is the lowest that a search found in this cell."]}, "run_times": {"relaxation_and_ground_state": ["The learned potential PET-OMat, first guess at the structure, which DFT may not use (12 atoms): 7 s on 4 vCPUs (Intel Xeon).", "r²SCAN+U single point, 9 runs (12 atoms, spin-polarised): from 20 s (60 k-points, light settings) to 29 s (60 k-points) on 4 vCPUs (Intel Xeon), summing to 3.5 min.", "r²SCAN+U single point, 12 runs (spin-polarised): from 5 s (24 atoms, 18 k-points, light settings) to 26 s (24 atoms, 112 k-points) on 16 vCPUs, summing to 2.7 min.", "r²SCAN+U search for the lowest filling of the orbitals, 3 runs (spin-polarised, light settings): from 18 s (24 atoms, 8 k-points) to 1.9 min (12 atoms, 18 k-points) on 4 vCPUs (Intel Xeon), summing to 3.3 min.", "r²SCAN+U relaxation, 2 runs (12 atoms, 60 k-points, spin-polarised): 14 s (7 steps) and 23 s (9 steps) on 16 vCPUs (Intel Xeon).", "r²SCAN+U single point with band energies, 3 runs (24 atoms, 112 k-points, spin-polarised): from 29 s (bands at 15 k-points) to 96 s (bands at 105 k-points) on 16 vCPUs (Intel Xeon), summing to 2.7 min.", "Together these used 2.1 vCPU-hours."]}}